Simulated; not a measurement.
{"formula": "Sr6Bi2O11", "space_group": "P1", "property": "spontaneous polarisation and its reversal", "method": {"name": "r²SCAN, by the Berry phase along a path from a relaxed non-polar structure, at 0 K", "program": "The DFT code, with our own scripts for that structure, the path, the branch and the barrier", "known_error": "In our tests on 22 ferroelectric phases, the polarisation at 0 K was typically 28% from the one measured at finite temperature and usually too high, by half or more in all five with barriers under 5 meV per atom. At worst it was 6.6 times the measured one in SrBi₂Ta₂O₉ and 3.5 times in Sn₂P₂S₆, or 1.9 and 2.3 times other published values, which we took up only after seeing those misses. No measurement tests the barrier or the field."}, "notes": ["The polarisation by this route is the change from the reference, a non-polar structure halfway to the reversed crystal, on the one branch that the Berry phase follows over 8 points of a path from there to the crystal, which are interpolated and not relaxed. It is the charge that this route carries, and one that moves other atoms, or turns whole molecules, can give another size or the opposite sign.", "The components add as vectors along the cell's oblique axes, and so aren't projections.", "The reference was relaxed with its symmetry held, and is given with its own axes, origin and order of sites.", "The ideal field comes from the path's steepest slope of the energy against the polarisation, with the whole crystal turning over at once. Real crystals switch at far lower fields, by moving the walls between domains, if they don't break down first.", "Of five far references that were found, DFT was given only the two that a learned potential, PET-OMat, chose after relaxing each itself. No value here is the potential's.", "Where a cation has a lone pair, as Pb, Bi and Sn can, r²SCAN can greatly overstate the polar distortion, as it did in PbTiO₃ and Sn₂P₂S₆.", "The values leave out spin–orbit coupling.", "The remaining notes are on the crystal's structure and ground state.", "The gap in r²SCAN is typically 20 to 30% too narrow, by our tests."], "caution": "Some of these results are doubtful; see the notes after them.", "structure": {"cell": {"a": 6.062, "b": 6.078, "c": 19.614, "alpha": 81.72, "beta": 82.38, "gamma": 60.26}, "sites": [["Sr", "1a", 0, 0, 0], ["Sr", "1a", 0.0226, 0.0851, 0.8166], ["Sr", "1a", 0.1755, 0.2592, 0.4023], ["Sr", "1a", 0.2254, 0.3612, 0.2188], ["Sr", "1a", 0.3082, 0.315, 0.0292], ["Sr", "1a", 0.3824, 0.4451, 0.6904], ["Sr", "1a", 0.4676, 0.5898, 0.5008], ["Sr", "1a", 0.5226, 0.6326, 0.3185], ["Sr", "1a", 0.6603, 0.7204, 0.9012], ["Sr", "1a", 0.6848, 0.801, 0.7186], ["Sr", "1a", 0.8238, 0.8909, 0.5278], ["Sr", "1a", 0.8713, 0.0465, 0.1902], ["Bi", "1a", 0.0212, 0.2485, 0.6094], ["Bi", "1a", 0.3383, 0.4038, 0.8598], ["Bi", "1a", 0.675, 0.6806, 0.1094], ["Bi", "1a", 0.8461, 0.9556, 0.3592], ["O", "1a", 0.0214, 0.6814, 0.1095], ["O", "1a", 0.0381, 0.526, 0.7933], ["O", "1a", 0.0817, 0.678, 0.9272], ["O", "1a", 0.0919, 0.0686, 0.295], ["O", "1a", 0.1524, 0.6894, 0.4186], ["O", "1a", 0.1639, 0.053, 0.5247], ["O", "1a", 0.1839, 0.4853, 0.5822], ["O", "1a", 0.2193, 0.1048, 0.6949], ["O", "1a", 0.231, 0.1444, 0.9131], ["O", "1a", 0.44, 0.6613, 0.8019], ["O", "1a", 0.4773, 0.8223, 0.0237], ["O", "1a", 0.5106, 0.0535, 0.1376], ["O", "1a", 0.5295, 0.212, 0.3041], ["O", "1a", 0.546, 0.5383, 0.1953], ["O", "1a", 0.5988, 0.1208, 0.7951], ["O", "1a", 0.6114, 0.8392, 0.4236], ["O", "1a", 0.6348, 0.2925, 0.9268], ["O", "1a", 0.6765, 0.5943, 0.6102], ["O", "1a", 0.7474, 0.2476, 0.4244], ["O", "1a", 0.7833, 0.0866, 0.635], ["O", "1a", 0.9076, 0.3078, 0.0813], ["O", "1a", 0.9231, 0.6827, 0.291]], "relaxed_in": "r²SCAN", "starting_structure": "a guess, made by putting other elements into another crystal's structure, and relaxing or resizing it with learned potentials"}, "values": {"spontaneous_polarisation_μC_per_cm2": null, "switching_barrier_upper_bound_meV_per_atom": 73.3, "polar_well_depth_upper_bound_meV_per_atom": 33.7, "ideal_switching_field_upper_bound_MV_per_cm": 290, "polarisation_by_this_route_μC_per_cm2": 7.3, "its_components_along_the_axes_μC_per_cm2": {"a": 0.8, "b": 6.9, "c": 0.0}, "quanta_between_branches_μC_per_cm2": {"a": 15.7, "b": 15.7, "c": 50.7}, "shifts_along_the_polarisation_Å": {"Sr1": -0.04, "Sr2": -0.12, "Sr3": 0.1, "Sr4": 0.22, "Sr5": -0.23, "Sr6": -0.23, "Sr7": 0.19, "Sr8": 0.04, "Sr9": -0.06, "Sr10": -0.09, "Sr11": 0.19, "Sr12": 0.25, "Bi1": 0.18, "Bi2": -0.07, "Bi3": 0.31, "Bi4": 0.1, "O1": -0.23, "O2": -0.1, "O3": -0.03, "O4": -0.36, "O5": -0.75, "O6": -0.11, "O7": 0.24, "O8": -0.39, "O9": -0.05, "O10": -0.09, "O11": -0.31, "O12": 0.38, "O13": 0.95, "O14": -0.23, "O15": -0.15, "O16": 0.52, "O17": -0.09, "O18": -0.21, "O19": 0.8, "O20": 0.3, "O21": 0.47, "O22": -0.57}, "reference_band_gap_eV": 1.46, "reference_energy_above_the_crystal_meV_per_atom": 70.0, "reference_structure": {"space_group": "P-1", "cell": {"a": 5.929, "b": 5.999, "c": 20.04, "alpha": 92.28, "beta": 96.7, "gamma": 118.36}, "sites": [["Sr", "2i", 0.1199, 0.0548, 0.2101], ["Sr", "2i", 0.1511, 0.5603, 0.7076], ["Sr", "2i", 0.2172, 0.152, 0.3886], ["Sr", "2i", 0.2589, 0.6741, 0.8875], ["Sr", "2i", 0.4038, 0.6583, 0.0794], ["Sr", "2i", 0.4257, 0.1654, 0.5811], ["Bi", "1a", 0, 0, 0], ["Bi", "1g", 0, 0.5, 0.5], ["Bi", "2i", 0.4803, 0.7448, 0.2504], ["O", "1b", 0, 0, 0.5], ["O", "1d", 0.5, 0, 0], ["O", "2i", 0.0896, 0.1906, 0.0924], ["O", "2i", 0.0999, 0.507, 0.4076], ["O", "2i", 0.1158, 0.4768, 0.1994], ["O", "2i", 0.1658, 0.985, 0.6922], ["O", "2i", 0.1948, 0.3535, 0.9648], ["O", "2i", 0.2932, 0.8811, 0.3107], ["O", "2i", 0.3224, 0.3726, 0.812], ["O", "2i", 0.388, 0.7357, 0.5346], ["O", "2i", 0.4685, 0.482, 0.3191], ["O", "2i", 0.4958, 0.0017, 0.1793]]}}, "ground_state": {"method": "r²SCAN", "program": "dft", "energy_above_hull_meV_per_atom": 0, "magnetic_order": "none"}, "notes_on_the_results": {"notes": ["The polarisation is given as this route's and not as the crystal's, since the route carries so little charge for its barrier that a field is unlikely to drive it.", "The shifts of the crystal's sites run from the reference to the crystal, and are measured from the mean of the O atoms. The largest shift in any direction is 1.05 Å, of O.", "The path has a hump, 67% of the way from the crystal to the reference. It may be far smaller or absent on a better path, and another route could be easier. Without the hump, the barrier would be the reference's own height.", "The path has a gap at every point that was calculated.", "The search went on to far references, which take a large shear, or a shift of over 1.2 Å for some atom or 0.56 Å as a root mean square. Their paths' values are printed only for comparison, since a real crystal may well not switch by so long a route.", "A far one, in space group P-1, lies 33.7 meV per atom above the crystal, which is lower than any near one, and so sets the depth of the polar well. Its unrelaxed path's barrier is 111 meV per atom, and it carries 35.4 μC/cm².", "A far one, in space group P-1, lies 34.0 meV per atom above the crystal. Its unrelaxed path's barrier is 149 meV per atom, and it carries 27.6 μC/cm²."]}, "run_times": {"this_property": ["r²SCAN relaxation, 9 runs (38 atoms): from 17 s (16 k-points, 4 steps) to 53 s (60 k-points, 2 steps) on 16 vCPUs (AMD EPYC), summing to 4.9 min.", "r²SCAN single point, 3 runs (38 atoms): from 23 s (70 k-points) to 26 s (60 k-points) on 16 vCPUs (AMD EPYC), summing to 75 s.", "r²SCAN single point with band energies, 6 runs (38 atoms, 16 k-points): from 19 s (bands at 22 k-points) to 42 s (bands at 79 k-points) on 16 vCPUs (AMD EPYC), summing to 2.9 min.", "r²SCAN single point with Berry-phase polarisation, 29 runs (38 atoms): from 92 s (32 k-points) to 3.1 min (40 k-points) on 16 vCPUs (AMD EPYC), summing to 61 min.", "The learned potential PET-OMat, screening of polarisation-switching paths (38 atoms, 5 paths): 48 s on 4 vCPUs (Intel Xeon).", "Together these used 19 vCPU-hours."]}}